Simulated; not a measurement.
{"formula": "Bi4InSe7", "space_group": "P-3m1", "property": "shifts of the vibrations at Γ with pressure", "method": {"name": "harmonic modes at Γ, from force constants by displacements in r²SCAN+rVV10, in cells with 2% less and more volume, with the shape and atoms relaxed", "program": "The DFT code, with our own scripts for the modes and their slopes", "known_error": "In our only test on a metal, Sb, the slope was nearly twice the measured one, while in 14 insulators without moments, half of 62 measured slopes, all under 10 cm⁻¹ per GPa, were met within 0.4."}, "notes": ["A Grüneisen parameter is −d ln ν/d ln V, and a slope is that times the frequency over the bulk modulus, both at zero pressure and 0 K.", "Under 50 cm⁻¹ neither a Grüneisen parameter nor a slope counts as a value, since a small error in the forces can change them much.", "In our tests, two codes' Grüneisen parameters differed by up to 0.15 for lines above 170 cm⁻¹, and mostly by up to 0.4 for those from 90 to 150, and none under 90 was compared. For a line near 90 cm⁻¹ that pressure softens fast, they were −5.9 and −4.4.", "In our tests on 20 non-magnetic metals in r²SCAN, 1.5 times the k-points along each axis changed the highest line's Grüneisen parameter by 3% or less in 18, and by 10 and 14% in the other two.", "The k-points can move a metal's low modes far: in our tests a denser mesh raised one by half in one metal, and made a large imaginary one real in another.", "The vibrations are calculated without spin–orbit coupling, which can shift them with such heavy atoms."], "caution": "Some of these results are doubtful; see the notes after them.", "values": {"highest_mode_slope_cm-1_per_GPa": 2.4, "highest_mode_gruneisen_parameter": 0.42, "least_gruneisen_parameter_of_modes_from_50_cm-1": 0.42, "modes": [{"frequency_cm-1": 16, "symmetry": "Eu", "allowed_in": "infrared", "gruneisen_parameter": null, "slope_cm-1_per_GPa": null, "kinetic_energy_and_motion": "Bi 64%, Se 29%"}, {"frequency_cm-1": 24, "symmetry": "A2u", "allowed_in": "infrared", "gruneisen_parameter": null, "slope_cm-1_per_GPa": null, "kinetic_energy_and_motion": "Bi 57%, Se 36%"}, {"frequency_cm-1": 28, "symmetry": "Eg", "allowed_in": "Raman", "gruneisen_parameter": null, "slope_cm-1_per_GPa": null, "kinetic_energy_and_motion": "Bi 77%, Se 23%"}, {"frequency_cm-1": 40, "symmetry": "Eg", "allowed_in": "Raman", "gruneisen_parameter": null, "slope_cm-1_per_GPa": null, "kinetic_energy_and_motion": "Bi 83%, Se 17%"}, {"frequency_cm-1": 47, "symmetry": "A1g", "allowed_in": "Raman", "gruneisen_parameter": null, "slope_cm-1_per_GPa": null, "kinetic_energy_and_motion": "Bi 66%, Se 34%"}, {"frequency_cm-1": 57, "symmetry": "Eu", "allowed_in": "infrared", "gruneisen_parameter": 1.6, "slope_cm-1_per_GPa": 2.9, "kinetic_energy_and_motion": "In 41%, Bi 33%, Se 26%"}, {"frequency_cm-1": 70, "symmetry": "A1g", "allowed_in": "Raman", "gruneisen_parameter": 1.4, "slope_cm-1_per_GPa": 3.0, "kinetic_energy_and_motion": "Bi 67%, Se 33%"}, {"frequency_cm-1": 81, "symmetry": "Eu", "allowed_in": "infrared", "gruneisen_parameter": 2.3, "slope_cm-1_per_GPa": 5.8, "kinetic_energy_and_motion": "Se 65%, Bi 26%; stretches Bi–Se"}, {"frequency_cm-1": 91, "symmetry": "Eu", "allowed_in": "infrared", "gruneisen_parameter": 2.9, "slope_cm-1_per_GPa": 8.3, "kinetic_energy_and_motion": "Se 62%, In 28%; stretches Bi–Se and In–Se"}, {"frequency_cm-1": 92, "symmetry": "Eg", "allowed_in": "Raman", "gruneisen_parameter": 2.2, "slope_cm-1_per_GPa": 6.3, "kinetic_energy_and_motion": "Se 85%; stretches Bi–Se"}, {"frequency_cm-1": 95, "symmetry": "A2u", "allowed_in": "infrared", "gruneisen_parameter": 0.9, "slope_cm-1_per_GPa": 2.7, "kinetic_energy_and_motion": "Se 43%, In 36%, Bi 21%"}, {"frequency_cm-1": 127, "symmetry": "A1g", "allowed_in": "Raman", "gruneisen_parameter": 0.9, "slope_cm-1_per_GPa": 3.5, "kinetic_energy_and_motion": "Se 89%; stretches Bi–Se"}, {"frequency_cm-1": 130, "symmetry": "Eg", "allowed_in": "Raman", "gruneisen_parameter": 0.5, "slope_cm-1_per_GPa": 2.0, "kinetic_energy_and_motion": "Se 90%; stretches Bi–Se"}, {"frequency_cm-1": 133, "symmetry": "Eu", "allowed_in": "infrared", "gruneisen_parameter": 0.6, "slope_cm-1_per_GPa": 2.5, "kinetic_energy_and_motion": "Se 87%"}, {"frequency_cm-1": 135, "symmetry": "Eg", "allowed_in": "Raman", "gruneisen_parameter": 1.0, "slope_cm-1_per_GPa": 4.4, "kinetic_energy_and_motion": "Se 85%; stretches Bi–Se"}, {"frequency_cm-1": 136, "symmetry": "A2u", "allowed_in": "infrared", "gruneisen_parameter": 0.8, "slope_cm-1_per_GPa": 3.4, "kinetic_energy_and_motion": "Se 55%, In 38%; stretches In–Se and Bi–Se"}, {"frequency_cm-1": 138, "symmetry": "Eu", "allowed_in": "infrared", "gruneisen_parameter": 0.8, "slope_cm-1_per_GPa": 3.4, "kinetic_energy_and_motion": "Se 95%; stretches Bi–Se"}, {"frequency_cm-1": 157, "symmetry": "A2u", "allowed_in": "infrared", "gruneisen_parameter": 0.6, "slope_cm-1_per_GPa": 2.7, "kinetic_energy_and_motion": "Se 96%; stretches Bi–Se"}, {"frequency_cm-1": 166, "symmetry": "A1g", "allowed_in": "Raman", "gruneisen_parameter": 0.5, "slope_cm-1_per_GPa": 2.4, "kinetic_energy_and_motion": "Se 77%, Bi 23%"}, {"frequency_cm-1": 173, "symmetry": "A2u", "allowed_in": "infrared", "gruneisen_parameter": 0.44, "slope_cm-1_per_GPa": 2.4, "kinetic_energy_and_motion": "Se 66%, Bi 25%"}, {"frequency_cm-1": 176, "symmetry": "A2u", "allowed_in": "infrared", "gruneisen_parameter": 0.54, "slope_cm-1_per_GPa": 3.0, "kinetic_energy_and_motion": "Se 66%, Bi 33%; stretches Bi–Se"}, {"frequency_cm-1": 181, "symmetry": "A1g", "allowed_in": "Raman", "gruneisen_parameter": 0.42, "slope_cm-1_per_GPa": 2.4, "kinetic_energy_and_motion": "Se 67%, Bi 33%; stretches Bi–Se"}], "bulk_modulus_GPa": 32, "percent_change_of_axes_for_1_percent_of_volume": {"a": 0.2, "c": 0.61}}, "structure": {"cell": {"a": 4.148, "c": 22.835}, "sites": [["Bi", "2d", "1/3", "2/3", 0.1587], ["Bi", "2d", "1/3", "2/3", 0.4155], ["In", "1a", 0, 0, 0], ["Se", "1b", 0, 0, 0.5], ["Se", "2c", 0, 0, 0.2257], ["Se", "2d", "1/3", "2/3", 0.6525], ["Se", "2d", "1/3", "2/3", 0.929]], "relaxed_in": "r²SCAN+rVV10", "starting_structure": "a calculated one from the Alexandria database"}, "ground_state": {"method": "r²SCAN+rVV10", "program": "dft", "energy_above_hull_meV_per_atom": 39, "magnetic_order": "none"}, "notes_on_the_results": {"notes": ["If it's really a metal, free electrons largely hide the infrared lines.", "The lowest frequency is too near zero to tell whether the crystal would distort, since for such a vibration a real one under 20 cm⁻¹ can't be told from an imaginary one.", "Its harmonic spectrum, by frozen waves, has a mode of 81i cm⁻¹ at M, so the crystal may distort at 0 K, and all of this is for the undistorted structure."]}, "run_times": {"this_property": ["r²SCAN+rVV10 relaxation in a fixed cell, 7 runs (12 atoms, 288 k-points): from 11 s to 34 s (both of those: 3 steps) on 16 vCPUs, summing to 2.6 min.", "r²SCAN+rVV10 finite-difference Γ-point phonons with their ground state, 3 runs (12 atoms, 288 k-points): 7.5 to 20 min each on 16 vCPUs, summing to 44 min.", "Together these used 12 vCPU-hours."]}}